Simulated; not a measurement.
{"formula": "LaFeO3", "space_group": "Pnma", "property": "magnetocrystalline anisotropy and orbital moments", "method": {"name": "r²SCAN with spin–orbit coupling, in the projected form, by second variation, without the spins' canting", "program": "dft", "known_error": "On insulators with first-row d³ or high-spin d⁵ ions in our tests, it missed the measured anisotropy by up to 0.35 meV per magnetic atom. On eight of those in the DFT code, second variation missed by up to 0.13 meV, which was half of that crystal's measured value, and gave the wrong sign for one with a tiny anisotropy. r²SCAN has no unique form for spins that can tilt. On 60 random magnets with small cells, in the DFT code but with older PAW data and coarser k-meshes, the spin–orbit part in its multicollinear form, which we trust less, differed from the projected form's by a median of 21%, and had the other sign for 6."}, "notes": ["In the calculated order, spins are opposed in all of the Fe–Fe pairs at 3.94 Å and in none at 5.57 Å. The real crystal's pattern can be another.", "Spin–orbit coupling is added to the collinear state by second variation. In r²SCAN the spin moments within atomic spheres are Fe ±3.81 μB. This calculation leaves out the U, so its moments and gap differ from the ground state's. Without spin–orbit coupling, and on a rough k-mesh, the gap is about 1.8 eV.", "The anisotropy is for 0 K, and includes the dipolar energy. We haven't tested the orbital moments against measurements.", "The remaining notes are on the crystal's structure and ground state.", "In our tests on oxides, the gap in r²SCAN with a U missed measured ones by 0.5 eV on average, and was about as often too wide as too narrow.", "r²SCAN+U can choose the wrong magnetic order, or give one to a crystal that really has none."], "caution": "Some of these results are doubtful; see the notes after them.", "values": {"anisotropy_constant_MJ_per_m3": 0.056, "anisotropy_energy_meV_per_magnetic_atom": 0.021, "easy_axis": "c", "hard_axis": "a", "direction_is_clear_of_the_known_error": false, "orbital_moments_μB": {"spins along c": {"Fe": 0.018}, "spins along b": {"Fe": 0.018}}}, "structure": {"cell": {"a": 5.588, "b": 7.868, "c": 5.558}, "sites": [["La", "4c", 0.0328, 0.25, 0.4928], ["Fe", "4a", 0, 0, 0], ["O", "4c", 0.4838, 0.25, 0.5768], ["O", "8d", 0.2157, 0.541, 0.7163]], "relaxed_in": "r²SCAN+U (U = 2.5 eV on Fe)", "starting_structure": "a measured one from the Crystallography Open Database"}, "ground_state": {"method": "r²SCAN+U", "program": "dft", "energy_above_hull_meV_per_atom": 0, "magnetic_order": "antiferromagnetic"}, "notes_on_the_results": {"notes": ["The easiest direction comes out as c. Spins along b cost 0.0212 meV per magnetic atom more, and along a, the hardest, 0.0412. The barrier between the first two is K = 0.056 MJ/m³. K is less than semilocal functionals usually miss by in an insulator, so which direction is easier isn't settled.", "In meV per magnetic atom, the energy along b less that along c is made of +0.0208 from spin–orbit coupling in second variation and +0.0005 from the dipolar fields between the atoms (without a sample's shape). Half the change in each element's spin–orbit energy is La +0.0119, Fe +0.0101, O −0.0015. That splits what two elements cause together equally between them, and would add up to the first part if second order were exact.", "Orbital moments are means over a site's atoms, projected on orthogonalised (Löwdin) atomic orbitals, in second variation, and positive where parallel to the atom's spin.", "The dipolar part is summed over the spin density of the run without spin–orbit coupling. It leaves out each atom's field on itself, taking an atom to be all the points that lie nearest to it. With touching spheres as the atoms, it would be +0.0001 meV per magnetic atom, in place of +0.0005.", "In its projected form, r²SCAN sees the spin density only along the direction that is being tested, so a tilt of the spins away from that direction has no exchange field. Symmetry lets the spins cant when they lie along some of these directions. The projected form leaves out the energy of that canting, which can exceed the whole anisotropy, and reverse its sign. Second variation in the multicollinear form, which includes canting but can also give an ion a false anisotropy, above all one of spin ½, would make the whole energy along b less that along c +0.0394 meV per magnetic atom, in place of +0.0212.", "The finest k-mesh has 256 points, with a smearing of 0.05 eV. The directions are compared by their free energies at that smearing. The PAW data and the cutoff, of 594 eV, are the defaults of the DFT code."]}, "run_times": {"this_property": ["r²SCAN single point (20 atoms, 32 k-points, spin-polarised): 54 s on 4 vCPUs (Intel Xeon).", "NumPy and SciPy, dipolar sum over the spin density: 34 s on 4 vCPUs (Intel Xeon).", "r²SCAN single point with force-theorem magnetic anisotropy, continued from the converged state, 3 runs (20 atoms, 32 k-points, spin-polarised): from 3.1 min to 11 min (256-point k-mesh for the non-self-consistent bands) on 4 vCPUs (Intel Xeon), summing to 23 min.", "Together these used 98 vCPU-minutes."]}}